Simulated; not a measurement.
{"formula": "Sc3ZrP4", "space_group": "Cmmm", "property": "relaxed structure and formation energy", "method": {"name": "r²SCAN", "program": "dft", "known_error": "On compounds other than oxides and halides in our tests, it missed measured formation enthalpies by 0.06 eV per atom and volumes by 1.6% on average. Its competing phases and elements may have used one too. Put on one zero, their energies agreed within 0.13 meV per atom in nine of ten, but about one magnetic run in fifty ended in another state."}, "notes": ["A learned potential took the relaxation's first steps, and DFT finished it. No distortion of lower symmetry was looked for, except any that an order of spins or orbitals brings, so the crystal may be unstable against one.", "The hull is built from a list of measured and predicted phases of these elements, in the same method. Most of those were relaxed by a learned potential and then loosely by DFT, which in a few left the potential's cell as it was.", "In our tests the cohesive energies of 22 transition metals missed by 0.4 eV per atom on average, and a compound carries its elements' errors in proportion.", "The states at the Fermi level are averaged over about 0.1 eV.", "A label such as Sc1 counts that element's sites, in the structure's order.", "The formation energy is relative to hcp Sc (ferromagnetic in r²SCAN, unlike the real metal; the moments lower that metal by about 40 meV per Sc atom), ω-Zr (lower in r²SCAN than its usual form) and black P (measured enthalpies usually start from red P or else from white P, which lies higher).", "Our list of phases has no other structure of this formula, so none was compared."], "structure": {"cell": {"a": 7.508, "b": 10.605, "c": 3.749}, "sites": [["Sc", "2a", 0, 0, 0], ["Sc", "4f", 0.25, 0.25, 0.5], ["Zr", "2b", 0.5, 0, 0], ["P", "4h", 0.2498, 0, 0.5], ["P", "4i", 0, 0.2501, 0]], "relaxed_in": "r²SCAN", "before_relaxation": {"source": "a calculated one from the Alexandria database", "space_group": "Cmmm", "cell": {"a": 7.499, "b": 10.587, "c": 3.751}, "sites": [["Sc", "2a", 0, 0, 0], ["Sc", "4f", 0.25, 0.25, 0.5], ["Zr", "2b", 0.5, 0, 0], ["P", "4h", 0.2489, 0, 0.5], ["P", "4i", 0, 0.2496, 0]]}}, "values": {"formation_energy_eV_per_atom": -1.676, "energy_above_hull_meV_per_atom": 0, "cohesive_energy_eV_per_atom": 5.59, "band_gap_eV": 0.0, "states_at_fermi_level_per_eV_per_atom": 0.21, "unenhanced_sommerfeld_coefficient_mJ_per_K2_per_mol_of_atoms": 0.5, "density_g_per_cm3": 3.89, "volume_Å3_per_atom": 18.66, "magnetic_order": "none", "dimensions_of_bonding": 3, "is_polar": false, "nearest_neighbours_Å": {"Sc–P": 2.65, "Zr–P": 2.65}, "neighbours": {"Sc1": "6 P at 2.65 Å [ScP₆ octahedron]", "Sc2": "6 P at 2.65 Å [ScP₆ octahedron]", "Zr": "6 P at 2.65 Å, 2 Zr at 3.75 Å and 10 Sc at 3.75 Å [ZrP₆ octahedron]", "P1": "4 Sc at 2.65 Å and 2 Zr at 2.65 Å", "P2": "1 Zr at 2.65 Å and 5 Sc at 2.65 Å"}, "shortest_distances_of_other_pairs_Å": {"Sc–Sc": 3.75}, "lowest_mixture_of_other_formulas": [{"formula": "Sc2ZrP3", "space_group": "Pnma", "share_of_atoms": 0.5, "formation_energy_eV_per_atom": -1.663, "structure_is_from": "Alexandria"}, {"formula": "Sc5ZrP6", "space_group": "C2/m", "share_of_atoms": 0.5, "formation_energy_eV_per_atom": -1.687, "structure_is_from": "Alexandria"}], "energy_above_that_mixture_meV_per_atom": -1}, "notes_on_the_results": {"notes": ["Through its 6 P, Sc1 shares edges with 10 Sc and 2 Zr, and corners with 6 Zr. Through its 6 P, Sc2 shares edges with 8 Sc and 4 Zr, and corners with 6 Sc (Sc–P–Sc 180°). Through its 6 P, Zr shares edges with 10 Sc and 2 Zr, and corners with 6 Sc.", "The relaxed crystal is itself among the listed phases, one from Alexandria.", "No lower state came from starting with parallel or opposed spins."]}, "run_times": {"relaxation_and_ground_state": ["The learned potential PET-MAD, first guess at the structure, which DFT may not use (8 atoms): 13 s on 4 vCPUs (AMD EPYC).", "r²SCAN single point, 9 runs (8 atoms): from 8 s (320 k-points, light settings) to 17 s (240 k-points, spin-polarised, light settings) on 4 vCPUs (AMD EPYC), summing to 1.8 min.", "r²SCAN single point, 4 runs (16 atoms, spin-polarised, light settings): from 10 s (5×5×5 k-mesh) to 15 s (160 k-points) on 16 vCPUs (AMD EPYC), summing to 47 s.", "r²SCAN relaxation (8 atoms, 250 k-points, 5 steps): 9 s on 16 vCPUs (AMD EPYC).", "r²SCAN single point with band energies (8 atoms, 324 k-points, bands at 247 k-points): 9 s on 16 vCPUs (AMD EPYC).", "Together these used 26 vCPU-minutes."]}}